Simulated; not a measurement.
{"formula": "Ti4Ta2Nb", "space_group": "P-1", "property": "magnetic ground state among collinear orders", "method": {"name": "r²SCAN", "program": "dft", "known_error": "On metals with no moment on V to Ni or in an f shell in our tests, it told rightly whether a magnet has a net moment or is an antiferromagnet in 4 of 7, gave moments to 7 of 18 that have no magnetic order, and made weak magnets' moments several times too large. Its competing phases and elements may have used any of our builds. Put on one zero, their energies agreed within 0.13 meV per atom in nine of ten, but about one magnetic run in fifty ended in another state."}, "notes": ["The moments are spins alone, and a site's is that within a sphere whose radius is about 0.4 of its atom's shortest bond.", "A label such as Ti1 counts that element's sites, in the structure's order.", "The values with spin–orbit coupling rest on a further run, with no atom moved and the spins started along c. All the others leave it out."], "caution": "Some of these results are doubtful; see the notes after them.", "values": {"magnetic_order": "antiferromagnetic", "kind_of_order_is_decided_in_this_method": true, "net_moment_μB_per_formula_unit": 0.0, "site_moments_μB": {"Ti1": [0.49, -0.49], "Ti2": [0.45, -0.45], "Ta": [0.07, -0.07]}, "with_spin_orbit": {"sizes_of_spin_moments_μB": {"Ti": 0.46}}, "without_it_on_the_same_k_points": {"sizes_of_spin_moments_μB": {"Ti": 0.47}}, "list_of_orders": [{"order": "the ground state's order (spins opposed in none of the Ti1–Ti1 pairs at 2.78 Å, none of the Ti2–Ti2 pairs at 2.84 Å, all at 2.86 Å, all of the Ti1–Ti2 pairs at 2.90 Å and none at 4.59 Å)", "energy_meV_per_magnetic_atom": -3.4}, {"order": "spins opposed in all of the Ti1–Ti1 pairs at 2.78 Å, all of the Ti2–Ti2 pairs at 2.84 Å, none at 2.86 Å, none of the Ti1–Ti2 pairs at 2.90 Å and none at 4.59 Å (0.2 μB on Ti)", "energy_meV_per_magnetic_atom": -0.2}, {"order": "spins opposed in none of the Ti1–Ti1 pairs at 2.78 Å, none of the Ti2–Ti2 pairs at 2.84 Å, none at 2.86 Å, all of the Ti1–Ti2 pairs at 2.90 Å and none at 4.59 Å (0.2 μB on Ti)", "energy_meV_per_magnetic_atom": 0.0}, {"order": "parallel spins on Ti1 with Ti2 opposed (0.2 μB on only half of the Ti)", "energy_meV_per_magnetic_atom": 0}]}, "structure": {"cell": {"a": 2.814, "b": 7.168, "c": 7.174, "alpha": 118.14, "beta": 95.84, "gamma": 99.22}, "sites": [["Ti", "2i", 0.208, 0.721, 0.1478], ["Ti", "2i", 0.4599, 0.5707, 0.7201], ["Ta", "2i", 0.1313, 0.8589, 0.577], ["Nb", "1a", 0, 0, 0]], "relaxed_in": "r²SCAN", "starting_structure": "a calculated one from the Alexandria database"}, "ground_state": {"method": "r²SCAN", "program": "dft", "energy_above_hull_meV_per_atom": 69}, "notes_on_the_results": {"notes": ["By their coarse meshes of k-points, the list's energies can be several meV off.", "Spins are parallel out to 2.81 Å, and opposed in all of the Ti2–Ti2 pairs at 2.87 Å and in all of the Ti1–Ti2 pairs at 2.91 Å. DFT often gives a metal weak moments that the real one lacks, so this one's may not be real.", "This is the lowest state found from 17 collinear starts. The list's distances and energies, per Ti, are from rougher runs with fewer k-points, on the structure relaxed from parallel spins. With the two compared states relaxed and with the full k-points, this state lies 4.6 meV per Ti below the state whose large Ti spins are parallel. The list leaves out further states, from 0.0 up."]}}